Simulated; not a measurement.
{"formula": "WFe3Pt12", "space_group": "P4/mmm", "property": "altermagnetism and spin splitting", "method": {"name": "r²SCAN", "program": "dft", "known_error": "Its classing of a given order agreed with a second analysis for all 137 antiferromagnets in our tests, so it is as sure as the calculated order and structure."}, "notes": ["The values leave out spin–orbit coupling.", "The remaining notes are on the crystal's structure and ground state.", "r²SCAN puts the magnetic metals Cr, Fe and Co too low in energy beside many of their compounds, so one that has been made can seem unstable, most of all where that element is among its competing phases.", "r²SCAN can give a metal moments that are too large, or that the real one lacks, and can choose the wrong order."], "structure": {"cell": {"a": 3.9, "c": 15.61}, "sites": [["W", "1a", 0, 0, 0], ["Fe", "1b", 0, 0, 0.5], ["Fe", "2g", 0, 0, 0.2576], ["Pt", "1c", 0.5, 0.5, 0], ["Pt", "1d", 0.5, 0.5, 0.5], ["Pt", "2h", 0.5, 0.5, 0.2503], ["Pt", "4i", 0, 0.5, 0.1239], ["Pt", "4i", 0, 0.5, 0.3758]], "relaxed_in": "r²SCAN", "starting_structure": "a calculated one from the Alexandria database"}, "values": {"is_altermagnet": false, "largest_spin_moment_within_a_sphere_μB": 3.6}, "ground_state": {"method": "r²SCAN", "program": "dft", "energy_above_hull_meV_per_atom": 17, "magnetic_order": "antiferromagnetic"}, "notes_on_the_results": {"notes": ["In the calculated order, spins are opposed in all of the Fe1–Fe2 pairs at 3.78 Å and in half of the Fe1–Fe1 pairs at 3.90 Å. An element's sites are numbered as they come in the structure. The real crystal's pattern can be another.", "It isn't an altermagnet, since a translation takes one spin's atoms to the other's, which makes the two spins' bands the same at every k-point. None of the orders that were searched is one."]}}